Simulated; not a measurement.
{"formula": "Li2LaYTe4", "space_group": "P2/m", "property": "Bader charges", "method": {"name": "r²SCAN+rVV10, with Bader's analysis of the density", "program": "our DFT code", "known_error": "In our tests on over 100 crystals, our DFT code's and VASP's mean charges of an element differed by 0.01 e in the median, and by about 0.3 e at most, in perchlorates, where our DFT code's match a calculation with all the electrons."}, "notes": ["A Bader charge is not an oxidation state: in a salt it's usually smaller, and in an alloy it also counts how the atoms share the space.", "Our own script averages the atoms' charges, and gives any maximum of the density on a bond between two like atoms of a non-metal or metalloid to those atoms.", "The values leave out spin–orbit coupling.", "The remaining notes are on the crystal's structure and ground state.", "The gap in r²SCAN+rVV10 is typically 20 to 30% too narrow, by our tests.", "With spin–orbit coupling a gap in r²SCAN+rVV10 is usually too narrow, so it needn't be nearer the real one than the gap without."], "structure": {"cell": {"a": 7.487, "b": 4.429, "c": 7.682, "beta": 109.94}, "sites": [["Li", "1a", 0, 0, 0], ["Li", "1f", 0, 0.5, 0.5], ["La", "1e", 0.5, 0.5, 0], ["Y", "1g", 0.5, 0, 0.5], ["Te", "2m", 0.2377, 0, 0.7354], ["Te", "2n", 0.2431, 0.5, 0.2578]], "relaxed_in": "r²SCAN+rVV10", "starting_structure": "a calculated one from the Alexandria database"}, "values": {"mean_charges_e": {"Li": 0.91, "La": 1.72, "Y": 1.87, "Te": -1.35}, "mean_basin_volumes_Å3": {"Li": 4.4, "La": 22.9, "Y": 16.6, "Te": 47.8}}, "ground_state": {"method": "r²SCAN+rVV10", "program": "our DFT code", "energy_above_hull_meV_per_atom": 23, "magnetic_order": "none"}, "run_times": {"this_property": ["Our DFT code, r²SCAN+rVV10 single point with Bader charges (8 atoms, 168 k-points): 35 s on 4 vCPUs (Intel Xeon)."]}}